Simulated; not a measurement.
{"series": "Selective deposition: MoO₂Cl₂ [dichlorodioxomolybdenum], after each inhibitor, on two surfaces. The first is bare Mo(110), and the second is AlN(0001), with NH₂ on three in four of the top Al atoms and NH₃ on the rest", "what_changes": "the inhibitor", "about": "These values are gathered from the members' own records, and the series may have further members that aren't given here. A pair of members is compared in the methods that have both. The methods disagree on it if two put it in opposite orders, each by more than any stated margin, and it's otherwise too close to tell if one is within that margin. Signs are counted likewise. A percentage is null where the mean size is within the margin. Agreement between methods doesn't show that they're right.", "quantities": [{"quantity": "the inhibitor's binding energy on the first clean surface less that on the second, in eV, which is negative where the first binds it more strongly", "methods_and_checks": ["Plane-wave PAW DFT, on periodic slabs. Learned potentials quenched any glass and proposed the poses and paths, and r²SCAN+rVV10 refined the lowest, so it gives the structures, bond lengths and charges. The other functionals' energies are single points on those structures, with hybrids only where the slab has a gap. A lower pose or path may exist, and only a few sorts of first reaction were searched. This method's transition states missed our check against measurements: r²SCAN+rVV10 put 18 of 19, mostly of small molecules on silicon and metals, lower against the gas than experiments do, and was off by 0.38 eV on average (76% of their mean size, or 3.7 decades in a rate at 250 °C), and rev-vdW-DF2 by 0.30 eV (59%). A second check judged r²SCAN+rVV10's mean errors by pass marks that we fixed beforehand. Its measurements are mostly of small molecules, and its desorptions mostly of weakly bound ones, near 200 K. The 55 free-energy barriers to desorption from metals were 22% off, mostly too high, which passes, but is no better than guessing one value for all (rev-vdW-DF2 was 30% off, mostly too low, and misses). Without Au and Ag r²SCAN+rVV10's error is 32%, which would miss. The 31 on bare oxides and graphite were 18% off, which passes (rev-vdW-DF2 was 29% off, and misses). The 20 prefactors of desorption were 1.5 decades off, mostly too high, which only just passes, but is no better than guessing one value for all. The 16 free-energy barriers to a first reaction on metals were 26% off, mostly too low, which misses (rev-vdW-DF2 was 26% off, mostly too low, and misses). The 14 free-energy barriers to a layer's decomposition on metals were 51% off, mostly too high, which misses, and is no better than guessing one value for all (rev-vdW-DF2 was 50% off, and misses). The worst was four times too high, in a perfect layer that left its fragments no free site, and 3 more layers gave no value. The 10 chances that a precursor reacts at a collision were 4.2 decades off, too high in 8, which misses, and is no better than guessing one value for all (rev-vdW-DF2 was 4.0 decades off, too high in 8, and misses). About half of those references are our estimates from the dose that saturates a face, whereas the calculation is for its best site. The 12 chances that H₂ or CH₄ reacts at a collision with a metal were 1.6 decades off, too high in 12, which passes (rev-vdW-DF2 was 1.0 decades off, too high in 10, and passes). The 43 full layers' densities were 27% off, which misses. On metals the outcome was right for 42 of 43 molecules that react on heating, and 18 of 27 that leave whole, which misses. Another 5 of its slowest cases hadn't ended. No rate was checked for a precursor of Mo, Ru or Hf, on a native oxide, or for any precursor on a layer. These are calculated steps on ideal slabs, and no forecast of whether or where a film grows, even where the methods agree. A rule that we built on such steps called 22 of 50 published cases of selective deposition rightly (44%), where always saying “no selectivity” gets 25."], "members": [{"member": "AcOH [acetic acid]", "note": "Its binding on Mo(110) has these doubts. The bound molecule has a bond far longer than in the gas (C–O, by 20%), so it's only loosely called whole.", "r²SCAN+rVV10": -1.31, "rev-vdW-DF2": -1.15, "optB88-vdW": -1.11}, {"member": "BuPO₃H₂ [butylphosphonic acid]", "r²SCAN+rVV10": -0.94, "rev-vdW-DF2": -0.81, "optB88-vdW": -0.78}, {"member": "BuSH [butanethiol]", "r²SCAN+rVV10": -1.51, "rev-vdW-DF2": -1.37, "optB88-vdW": -1.19}, {"member": "EtOH [ethanol]", "r²SCAN+rVV10": -0.6, "rev-vdW-DF2": -0.51, "optB88-vdW": -0.45}, {"member": "Hacac [acetylacetone (enol)]", "r²SCAN+rVV10": -2.3, "rev-vdW-DF2": -2.02, "optB88-vdW": -1.72}, {"member": "Si(nPr)(OMe)₃ [trimethoxy(propyl)silane]", "note": "Its binding on Mo(110) has these doubts. The bound molecule has a bond far longer than in the gas (Si–O, by 22%), so it's only loosely called whole.", "r²SCAN+rVV10": -1.2, "rev-vdW-DF2": -1.04, "optB88-vdW": -0.78}, {"member": "SiMe₂(NMe₂)₂ [bis(dimethylamino)dimethylsilane]", "note": "Its binding on Mo(110) has these doubts. The bound molecule comes within 3.0 Å of its periodic image, so its energy includes that contact.", "r²SCAN+rVV10": -1.22, "rev-vdW-DF2": -1.03, "optB88-vdW": -0.7}, {"member": "SiMe₃(NMe₂) [(dimethylamino)trimethylsilane]", "r²SCAN+rVV10": -0.71, "rev-vdW-DF2": -0.55, "optB88-vdW": -0.39}, {"member": "aniline", "r²SCAN+rVV10": -2.81, "rev-vdW-DF2": -2.59, "optB88-vdW": -2.2}, {"member": "butanal", "note": "Its binding on AlN has these doubts. The search for poses also met a reacted state (butanal → C₄H₈O(NH₂)*, with what it took from the face in brackets) at about -0.8 eV in r²SCAN+rVV10, below the bound molecule and every product on the surface that is given. No path to it is given, so the molecule may be held more firmly than these values and rates suggest.", "r²SCAN+rVV10": -2.1, "rev-vdW-DF2": -1.88, "optB88-vdW": -1.67}, {"member": "hexyne [3-hexyne]", "r²SCAN+rVV10": -3.97, "rev-vdW-DF2": -3.67, "optB88-vdW": -3.34}, {"member": "pyridine", "r²SCAN+rVV10": -2.65, "rev-vdW-DF2": -2.41, "optB88-vdW": -2.06}], "agreement": {"margin": 0.05, "all methods": {"on_each_member's_sign": {"agree": 12, "disagree": 0}, "on_each_pair's_order": {"agree": 61, "disagree": 2, "too_close_to_tell": 3}}, "rev-vdW-DF2 against r²SCAN+rVV10": {"on_each_member's_sign": {"agree": 12, "disagree": 0}, "on_each_pair's_order": {"agree": 64, "disagree": 0, "too_close_to_tell": 2}, "mean_difference": 0.191, "mean_absolute_difference_as_percent_of_the_mean_size": 10.7, "mean_absolute_difference_in_changes_between_members_as_percent_of_their_mean_size": 6.4}, "optB88-vdW against r²SCAN+rVV10": {"on_each_member's_sign": {"agree": 12, "disagree": 0}, "on_each_pair's_order": {"agree": 61, "disagree": 2, "too_close_to_tell": 3}, "mean_difference": 0.411, "mean_absolute_difference_as_percent_of_the_mean_size": 23.1, "mean_absolute_difference_in_changes_between_members_as_percent_of_their_mean_size": 18.3}}}]}